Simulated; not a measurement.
{"formula": "BaAuSeF", "space_group": "Cmme", "property": "Seebeck coefficient against doping and temperature", "of": {"carriers": "electrons"}, "method": {"name": "Boltzmann equation at a constant relaxation time, on HSE06's bands with spin–orbit coupling, as our own script fitted them to its levels and r²SCAN's", "program": "The DFT code and BoltzTraP2 26.3.1", "known_error": "In our only tests with gaps over 1 eV in r²SCAN, on three oxides and TiCoSb, whose gaps reach 2.2 eV, it fell short of all 14 measured coefficients, typically by a third. Our checks add no k-points between the lines that a note describes, so a value can occasionally be off by several times what they show, above all where many bands cross near an edge, as in a supercell."}, "notes": ["Each mass is that of one parabolic band with as many electrons and the same conductivity or Seebeck coefficient.", "The values without an axis are for grains of all orientations side by side.", "While one sign of carrier conducts, the coefficient depends on how the relaxation time changes with energy, and not on its length. The second set of values has scattering in proportion to the density of states, which in doped crystals missed measurements by more, nearly always falling short, and sometimes had the wrong sign.", "Doping only moves the Fermi level in the static crystal's bands, which is crude at 10²¹ per cm³. Phonon drag and polarons are left out, and whether the crystal can be so doped or so heated isn't calculated.", "The remaining notes are on the crystal's structure and ground state.", "In our tests on compounds of Rh, Ir, Pd, Pt or Au with oxygen or a halogen, the gap in r²SCAN was typically 30 to 50% narrower than HSE06's, which may itself be too wide.", "With spin–orbit coupling a gap in r²SCAN is usually too narrow, so it needn't be nearer the real one than the gap without."], "values": {"net_doping_per_cm3": [1e+18, 1e+19, 1e+20, 1e+21], "seebeck_coefficient_microvolt_per_K": {"300 K": [-440, -247, -98, -31], "600 K": [-548, -352, -176, -60], "900 K": [-615, -418, -231, -86]}, "seebeck_coefficient_with_scattering_by_density_of_states_microvolt_per_K": {"300 K": [-394, -200, -36, 1], "600 K": [-474, -277, -98, -6], "900 K": [-531, -334, -147, -18]}, "seebeck_coefficient_by_axis_microvolt_per_K": {"a": {"300 K": [-435, -242, -94, -22], "600 K": [-539, -344, -168, -40], "900 K": [-601, -404, -216, -59]}, "b": {"300 K": [-439, -246, -97, -32], "600 K": [-547, -351, -176, -62], "900 K": [-616, -419, -232, -87]}, "c": {"300 K": [-465, -270, -113, -36], "600 K": [-570, -374, -192, -77], "900 K": [-638, -441, -252, -110]}}, "conductivity_over_relaxation_time_1e18_per_ohm_m_s": {"300 K": [0.059, 0.59, 5.4, 34], "600 K": [0.053, 0.52, 4.9, 32], "900 K": [0.045, 0.45, 4.2, 30]}, "conductivity_over_relaxation_time_by_axis_1e18_per_ohm_m_s": {"a": {"300 K": [0.042, 0.42, 3.6, 20], "600 K": [0.036, 0.35, 3.2, 18], "900 K": [0.029, 0.29, 2.7, 16]}, "b": {"300 K": [0.12, 1.2, 11, 69], "600 K": [0.11, 1.0, 9.7, 65], "900 K": [0.09, 0.9, 8.5, 60]}, "c": {"300 K": [0.016, 0.16, 1.8, 14], "600 K": [0.017, 0.17, 1.7, 14], "900 K": [0.016, 0.16, 1.6, 13]}}, "fermi_level_above_the_conduction_band_bottom_eV": {"300 K": [-0.07, 0.0, 0.1, 0.34], "600 K": [-0.2, -0.08, 0.07, 0.33], "900 K": [-0.36, -0.18, 0.02, 0.3]}, "conductivity_mass_in_electron_masses": {"300 K": [0.48, 0.48, 0.52, 0.82], "600 K": [0.53, 0.54, 0.58, 0.87], "900 K": [0.62, 0.63, 0.66, 0.95]}, "seebeck_mass_in_electron_masses": {"300 K": [0.66, 0.66, 0.76, 1.0], "600 K": [0.76, 0.77, 0.84, 1.0], "900 K": [0.86, 0.86, 0.9, 1.0]}, "highest_power_factor_over_relaxation_time_1e10_W_per_m_K2_s": {"300 K": 5.5, "600 K": 17, "900 K": 28}, "doping_at_that_power_factor_per_cm3": {"300 K": 2e+20, "600 K": 2e+20, "900 K": 3e+20}, "seebeck_coefficient_at_that_power_factor_microvolt_per_K": {"300 K": -75, "600 K": -125, "900 K": -147}, "with_a_coefficient_of_at_least_100_microvolt_per_K": {"highest_power_factor_over_relaxation_time_1e10_W_per_m_K2_s": {"300 K": 5.2}, "doping_at_that_power_factor_per_cm3": {"300 K": 9e+19}, "seebeck_coefficient_at_that_power_factor_microvolt_per_K": {"300 K": -101}}, "gap_of_these_bands_eV": 2.22}, "structure": {"cell": {"a": 6.34, "b": 6.42, "c": 9.298}, "sites": [["Ba", "4g", 0, 0.25, 0.3456], ["Au", "4c", 0, 0, 0], ["Se", "4g", 0, 0.25, 0.7991], ["F", "4b", 0.25, 0, 0.5]], "relaxed_in": "r²SCAN", "starting_structure": "a guess, made by putting other elements into another crystal's structure, and relaxing or resizing it with learned potentials"}, "ground_state": {"method": "r²SCAN", "program": "dft", "energy_above_hull_meV_per_atom": 0, "magnetic_order": "none"}, "notes_on_the_results": {"notes": ["The bands are r²SCAN's, corrected by a fit to HSE06's own levels at 48 k-points. Near the edges the fit misses a point that is left out of it by about 3 meV, on average.", "The bands have a gap of 2.22 eV, against a gap of 1.82 eV in r²SCAN with spin–orbit coupling.", "Within 0.3 eV of their bottom, the conduction bands have minima at Γ (one valley) and at the zone-boundary point k = (0, 1, 0) (one valley, 0.11 eV higher). Here k is in the reciprocal axes of the conventional cell. Valleys with a barrier of under 15 meV between them count as one. Where two bands cross, the interpolation can make the crossing look like a valley.", "The sums count the calculated bands' states within 1.2 eV of the band edges, with BoltzTraP2's limit on the Fermi function's argument (fd._FD_XMAX) set to 60. For the second set, our script finds the mean squared velocity at each energy in bins of 0.005 meV, on up to eight randomly shifted k-meshes.", "BoltzTraP2 interpolated the bands from 374 k-points that symmetry leaves distinct, and misses further points near the edges by about 1 meV. The crystal's lattice planes lie up to 9.3 Å apart, so each k-point near a band edge was put on a line of 12 across the zone, at right angles to those planes. As a check, the sums were repeated with lines of half as many, and with a Fourier series that is smoother from one line to the next, each time with other random shifts. That changes the given tables of Seebeck coefficients and conductivities by 1% or less, with a coefficient's size taken as at least 86 μV/K and at most 500.", "The highest power factor is sought among the dopings of 10¹⁷ to 10²¹ per cm³ that give the coefficient the carriers' own sign, and leave the Fermi level within 0.5 eV of the gap. At 300 K its coefficient is under 100 μV/K in size, so the carriers' own conduction of heat would leave a poor thermoelectric."]}, "run_times": {"this_property": ["r²SCAN+SOC single point with band energies, 3 runs (8 atoms, 48 k-points): from 13 s (bands at 42 k-points) to 22 s (bands at 96 k-points) on 16 vCPUs, summing to 50 s.", "r²SCAN+SOC single point with band energies, 3 runs (8 atoms, 48 k-points): from 26 s (bands at 4 k-points) to 28 s (bands at 7 k-points) on 4 vCPUs (Intel Xeon), summing to 82 s.", "Gaussian-process model of a hybrid's correction to the bands, 3 runs: 1 to 2 s each on 4 vCPUs (AMD EPYC), summing to 4 s.", "HSE06+SOC single point with band energies, 2 runs (8 atoms, 18 k-points, light settings): 69 s (bands at 22 k-points) and 69 s (bands at 18 k-points) on 16 vCPUs.", "r²SCAN+SOC single point with band energies, 2 runs (8 atoms, 48 k-points, bands at 105 k-points): 15 to 60 s each on 16 vCPUs (Intel Xeon).", "BoltzTraP2, band interpolation and Boltzmann transport, 3 runs (8 atoms, 5 bands): from 9 s (241 irreducible k-points) to 11 s (374 irreducible k-points) on 4 vCPUs (AMD EPYC), summing to 29 s.", "BoltzTraP2, band interpolation and search for valleys (8 atoms, 5 bands, 170 irreducible k-points): 3 s on 4 vCPUs (AMD EPYC).", "Together these used 78 vCPU-minutes."]}}